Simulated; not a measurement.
{"formula": "C34H22F4", "space_group": "P-1", "property": "spin–orbit splittings at the band edges", "method": {"name": "r²SCAN with spin–orbit coupling", "program": "dft", "known_error": "In our tests on 11 semiconductors with no atom heavier than tellurium, r²SCAN's split-off energies were typically 5% under the measured ones (in Carrier and Wei, arXiv:cond-mat/0403409), while its gaps are usually too narrow, and its spin splittings have had only one test against measurement (Sakano et al., arXiv:1205.3005)."}, "notes": ["The bands, and so the gap, were made self-consistent with spin–orbit coupling, with no atom moved.", "The crystal has an inversion, which with time reversal keeps every level twofold, so no band's spins are split.", "Coordinates of k are in the reciprocal axes of the conventional cell.", "The remaining notes are on the crystal's structure and ground state.", "In a crystal of molecules, the gap in r²SCAN+rVV10 was typically 35 to 45% narrower than by G₀W₀ in our tests."], "structure": {"cell": {"a": 7.927, "b": 8.148, "c": 10.697, "alpha": 67.91, "beta": 90.13, "gamma": 68.83}, "sites": [["C", "2i", 0.0025, 0.3072, 0.4709], ["C", "2i", 0.0531, 0.9314, 0.3363], ["C", "2i", 0.1178, 0.7489, 0.4437], ["C", "2i", 0.129, 0.9492, 0.6834], ["C", "2i", 0.1322, 0.2328, 0.998], ["C", "2i", 0.1837, 0.1814, 0.4974], ["C", "2i", 0.225, 0.2914, 0.0721], ["C", "2i", 0.2054, 0.189, 0.8908], ["C", "2i", 0.2536, 0.0007, 0.6036], ["C", "2i", 0.3083, 0.6561, 0.2261], ["C", "2i", 0.3128, 0.6195, 0.4698], ["C", "2i", 0.3685, 0.7059, 0.1053], ["C", "2i", 0.3888, 0.3078, 0.0379], ["C", "2i", 0.3674, 0.2082, 0.8553], ["C", "2i", 0.4063, 0.5871, 0.3636], ["C", "2i", 0.4077, 0.5326, 0.6023], ["C", "2i", 0.4602, 0.2715, 0.9269], ["H", "2i", 0.0048, 0.2191, 0.0247], ["H", "2i", 0.0436, 0.5529, 0.6138], ["H", "2i", 0.1438, 0.9809, 0.2705], ["H", "2i", 0.1369, 0.1371, 0.8357], ["H", "2i", 0.1697, 0.325, 0.1563], ["H", "2i", 0.1702, 0.6589, 0.223], ["H", "2i", 0.2787, 0.7314, 0.0172], ["H", "2i", 0.3362, 0.5648, 0.6816], ["H", "2i", 0.3958, 0.9044, 0.621], ["H", "2i", 0.4245, 0.1706, 0.7732], ["H", "2i", 0.4619, 0.3524, 0.0962], ["F", "2i", 0.1889, 0.7719, 0.7862], ["F", "2i", 0.299, 0.2365, 0.4147]], "relaxed_in": "r²SCAN+rVV10", "starting_structure": "a measured one from the Crystallography Open Database"}, "values": {"r²SCAN_gap_without_the_coupling_eV": 2.15, "r²SCAN_gap_with_the_coupling_eV": 2.15, "valence_top_at": "zone-boundary point k = (0.5, 0.5, 0)", "conduction_bottom_at": "zone-boundary point k = (0, 0.5, 0)", "valence_spin_splitting_meV": 0, "valence_spin_splitting_coefficient_α_eV_Å": 0, "conduction_spin_splitting_meV": 0, "conduction_spin_splitting_coefficient_α_eV_Å": 0}, "ground_state": {"method": "r²SCAN+rVV10", "program": "dft", "energy_above_hull_meV_per_atom": 216, "magnetic_order": "none"}, "notes_on_the_results": {"notes": ["Without the coupling, neither edge is a threefold level that lies clear of the other bands, so no split-off energy is given.", "The remaining notes are on the crystal's structure and ground state.", "Its volume ends 7% smaller and its cell's b ends 7% shorter than in the measured structure from which it began. The calculation leaves out thermal and zero-point expansion."]}, "run_times": {"this_property": ["r²SCAN single point, 2 runs (60 atoms): 10 s (18 k-points) and 24 s (80 k-points) on 16 vCPUs (Intel Xeon).", "r²SCAN single point with band energies, 3 runs (60 atoms, 18 k-points): from 16 s (bands at 30 k-points) to 32 s (bands at 93 k-points) on 16 vCPUs (Intel Xeon), summing to 74 s.", "r²SCAN+SOC single point with band energies (60 atoms, 18 k-points, with a search for the band edges over many further k-points): 33 s on 16 vCPUs (Intel Xeon).", "Together these used 38 vCPU-minutes."]}}